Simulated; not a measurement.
{"formula": "SrCo2AsP", "space_group": "I4mm", "property": "magnetic ground state among collinear orders", "method": {"name": "r²SCAN", "program": "dft", "known_error": "On metals of V to Ni other than oxides and halides in our tests, it told rightly whether a magnet has a net moment or is an antiferromagnet in 82 of 96, made strong magnets' net moments 14% too large on average, and gave moments to 13 of 22 that have no magnetic order. Its competing phases and elements may have used any of our builds. Put on one zero, their energies agreed within 0.13 meV per atom in nine of ten, but about one magnetic run in fifty ended in another state."}, "notes": ["The moments are spins alone, and a site's is that within a sphere whose radius is about 0.4 of its atom's shortest bond.", "The polarisation is averaged over about 0.1 eV.", "Moments that are too large can reverse the polarisation's sign, as they do in iron.", "r²SCAN puts the magnetic metals Cr, Fe and Co too low in energy beside many of their compounds, so one that has been made can seem unstable, most of all where that element is among its competing phases.", "In our tests r²SCAN made most magnetic metals' net moments too large, a few by over half. A weak moment can be several times too large, and even a large one may not be real."], "caution": "Some of these results are doubtful; see the notes after them.", "values": {"magnetic_order": "ferromagnetic", "kind_of_order_is_decided_in_this_method": false, "net_moment_μB_per_formula_unit": 1.18, "magnetisation_T": 0.16, "site_moments_μB": {"Co": 0.62}, "spin_polarisation_at_fermi_level_percent": 27, "list_of_orders": [{"order": "parallel spins", "energy_meV_per_magnetic_atom": 0}, {"order": "spins opposed in none of the Co–Co pairs at 2.73 Å, none at 3.87 Å and all at 5.78 Å", "energy_meV_per_magnetic_atom": 2.0}, {"order": "spins opposed in half of the Co–Co pairs at 2.73 Å, all at 3.87 Å and all at 5.78 Å (0.8 μB on Co)", "energy_meV_per_magnetic_atom": 24}, {"order": "spins opposed in half of the Co–Co pairs at 2.73 Å, all at 3.87 Å and half at 5.78 Å (0.8 μB on Co)", "energy_meV_per_magnetic_atom": 25}, {"order": "spins opposed in all of the Co–Co pairs at 2.73 Å, none at 3.87 Å and all at 5.78 Å (0.3 μB on Co)", "energy_meV_per_magnetic_atom": 87}]}, "structure": {"cell": {"a": 3.867, "c": 11.555}, "sites": [["Sr", "2a", 0, 0, 0], ["Co", "4b", 0, 0.5, 0.2399], ["As", "2a", 0, 0, 0.3497], ["P", "2a", 0, 0, 0.6516]], "relaxed_in": "r²SCAN", "starting_structure": "a calculated one from the Open Quantum Materials Database"}, "ground_state": {"method": "r²SCAN", "program": "dft", "energy_above_hull_meV_per_atom": 63}, "notes_on_the_results": {"notes": ["By their coarse meshes of k-points, the list's energies can be several meV off.", "The magnetic order is undecided, since the lowest states are too close to rank with confidence. The values are for one of them.", "This is the lowest state found from ten collinear starts. The list's distances and energies, per Co, are from rougher runs with fewer k-points, on the structure relaxed from parallel spins. The list leaves out further states, from +26 up."]}}